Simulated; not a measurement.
{"formula": "Ag(NO3)2", "space_group": "C2/c", "property": "electronic permittivity and Born charges", "method": {"name": "HSE06 perturbation theory, with the ions held, on the structure from r²SCAN+rVV10, in its magnetic order", "program": "dft", "known_error": "In our tests of HSE06 on 15 magnetic insulators, beside four in which it gave no value or didn't finish, the electronic permittivity was typically 6% from the measured one, and no crystal's mean error was much over 10%, except in two compounds of Eu, whose values were 20 and 51% too high, but no tested crystal had a moment on a 4d or 5d metal."}, "notes": ["The indices and the reflectance, at normal incidence, hold well below the gap and above the vibrations, and the polarisability is by Clausius and Mossotti's relation. A single permittivity is a mean over directions, and the single index and the reflectance follow from the mean electronic permittivity. The principal indices are listed lowest first, and the birefringence is their spread.", "Tensors have x along a and y in the plane of a and b, and a Born tensor is that of the atom at its site's listed position, with a row for each direction of the field. An element's sites are numbered in the structure's order.", "The structure's stability wasn't tested in HSE06.", "The remaining notes are on the crystal's structure and ground state.", "A non-collinear magnetic order, of which none was calculated, may be lower.", "Without a U, the gap in r²SCAN+rVV10 of a compound with moments on an open d shell can be several times too narrow.", "r²SCAN+rVV10 can choose the wrong magnetic order, or give one to a crystal that really has none."], "caution": "Some of these results are doubtful; see the notes after them.", "structure": {"cell": {"a": 8.279, "b": 9.443, "c": 7.256, "beta": 120.66}, "sites": [["Ag", "4e", 0, 0.0916, 0.25], ["N", "8f", 0.2396, 0.3442, 0.2069], ["O", "8f", 0.1246, 0.0755, 0.6604], ["O", "8f", 0.1449, 0.3715, 0.0185], ["O", "8f", 0.2212, 0.237, 0.2975]], "relaxed_in": "r²SCAN+rVV10", "starting_structure": "a calculated one from the Alexandria database"}, "values": {"electronic_permittivity": 4.6, "refractive_index": 2.14, "principal_refractive_indices": [1.649, 2.25, 2.451], "birefringence": 0.802, "reflectance_below_the_gap": 0.132, "electronic_polarisability_Å3_per_formula_unit": 15.9, "electronic_permittivity_tensor": [[5.05, 0, -0.17], [0, 6.01, 0], [-0.17, 0, 2.73]], "born_charges_e": [{"site": "Ag", "mean": 2.82, "tensor": [[3.32, 0, -0.52], [0, 3.44, 0], [-0.25, 0, 1.71]]}, {"site": "N", "mean": 2.9, "tensor": [[2.02, 2.81, 0.72], [2.0, 4.15, -0.04], [0.37, -0.17, 2.53]]}, {"site": "O1", "mean": -1.57, "tensor": [[-1.55, -1.59, -0.88], [-1.37, -2.02, -1.04], [-0.27, -0.37, -1.15]]}, {"site": "O2", "mean": -0.98, "tensor": [[-0.56, -0.44, -0.26], [-0.37, -0.86, 0.16], [-0.15, 0.21, -1.52]]}, {"site": "O3", "mean": -1.76, "tensor": [[-1.58, -2.13, 0.67], [-1.77, -2.98, 0.97], [0.17, 0.41, -0.72]]}]}, "ground_state": {"method": "r²SCAN+rVV10", "program": "dft", "energy_above_hull_meV_per_atom": 52, "magnetic_order": "antiferromagnetic"}, "notes_on_the_results": {"notes": ["Where the gap without exact exchange is narrow or closed, as it is here, HSE06's electronic permittivity can be far off.", "The remaining notes are on the crystal's structure and ground state.", "The crystal's strongest bonds, judged by their lengths, formed layers before its relaxation, and now form a three-dimensional network.", "The crystal lies 52 meV per atom above another structure of this formula, one built by analogy with a form of PdN₂O₆, in space group P2_1/c."]}, "run_times": {"this_property": ["HSE06 single point (36 atoms, 20 k-points, spin-polarised): 69 s on 16 vCPUs (Intel Xeon).", "HSE06 DFPT permittivity and Born charges with their ground state (36 atoms, 20 k-points, further k-points of its own for the field's response, spin-polarised): 26 min on 32 vCPUs (Intel Xeon).", "Together these used 14 vCPU-hours."]}}